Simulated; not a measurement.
{"formula": "LiMg2RuH7", "space_group": "P6_3/mmc", "property": "point defect", "of": {"defect": "Ru on Mg's site"}, "method": {"name": "HSE06 supercell at one k-point, with the atoms held where r²SCAN left them after a search in PBEsol, and corrected for its size", "program": "VASP 6.6.1, with our DFT code for the band gap and the permittivities, and pydefect 0.10.1 for the correction"}, "notes": ["Charges from +4 to −4 were calculated, in a supercell of 88 atoms whose images lie 9.4 Å apart. There, at one mean-value k-point, away from Γ, VASP relaxed 36 defect structures with PBEsol, and then, with r²SCAN, the best at each charge that the defect held. A relaxation stops, often at its first step in the second functional, once it is predicted to gain under 4 meV more in the first or 8 meV in the second, and that gain is counted. One that runs out of steps may have up to 50 meV left. The size correction (after Kumagai and Oba) uses a static permittivity of 6 to 22 by axis.", "Each charge's spin was chosen at a k-point that splits degenerate levels, and in PBEsol unless another came close there, so a higher one may be the true one. An electron that might trap itself beside it wasn't sought. Only the nearest neighbours are listed, so longer bonds may be left out.", "The remaining notes are on the crystal's structure and ground state.", "The gap in r²SCAN is typically 20 to 30% too narrow, by our tests."], "caution": "Some of these results are doubtful; see the notes after them.", "structure": {"cell": {"a": 4.676, "c": 10.605}, "sites": [["Li", "2b", 0, 0, 0.25], ["Mg", "4f", "1/3", "2/3", 0.0755], ["Ru", "2a", 0, 0, 0], ["H", "2c", "1/3", "2/3", 0.25], ["H", "12k", 0.1658, 0.3316, 0.5951]], "relaxed_in": "r²SCAN", "starting_structure": "a measured one, of the deuterated compound, from the Crystallography Open Database"}, "values": {"host_band_gap_eV": 4.54, "stable_charges": [4, 3, 2, 0, -1, -2, -3, -4], "further_charges_may_be_stable": true, "transition_levels": [{"charges": "+4/+3", "above_valence_band_eV": 0.48, "below_conduction_band_eV": 4.07}, {"charges": "+3/+2", "above_valence_band_eV": 1.09, "below_conduction_band_eV": 3.46}, {"charges": "+2/0", "above_valence_band_eV": 1.84, "below_conduction_band_eV": 2.71}, {"charges": "0/-1", "above_valence_band_eV": 3.23, "below_conduction_band_eV": 1.31}, {"charges": "-1/-2", "above_valence_band_eV": 3.55, "below_conduction_band_eV": 0.99}, {"charges": "-2/-3", "above_valence_band_eV": 4.03, "below_conduction_band_eV": 0.52}, {"charges": "-3/-4", "above_valence_band_eV": 4.42, "below_conduction_band_eV": 0.12}]}, "ground_state": {"method": "r²SCAN", "program": "our DFT code", "energy_above_hull_meV_per_atom": 0, "magnetic_order": "none"}, "notes_on_the_results": {"notes": ["VASP then ran HSE06 on nine of the defect's structures and on the perfect cell, with the atoms held. Those are the states that were stable in r²SCAN or might become so, with any other spin that lay lowest in PBEsol but that neither of the two could hold, and the hybrid hasn't tested any other charge. The valence-band top is the perfect cell's highest level, moved by r²SCAN's step from its k-point to the true top, and the gap of 4.5 eV is HSE06's by our DFT code.", "As the Fermi level rises through the gap, the defect's charge goes from +4 to +3, then +2, then 0, then −1, then −2, then −3, then −4. (+4/+3) lies 0.48 eV above the valence-band top and 4.07 eV below the conduction-band bottom. (+3/+2) lies 1.09 eV above the valence-band top and 3.46 eV below the conduction-band bottom. (+2/0) lies 1.84 eV above the valence-band top and 2.71 eV below the conduction-band bottom. It takes more than one electron at once, but there the charge +1 lies 0.02 eV higher, so near that a negative U isn't shown. (0/−1) lies 3.23 eV above the valence-band top and 1.31 eV below the conduction-band bottom. (−1/−2) lies 3.55 eV above the valence-band top and 0.99 eV below the conduction-band bottom. (−2/−3) lies 4.03 eV above the valence-band top and 0.52 eV below the conduction-band bottom. (−3/−4) lies 4.42 eV above the valence-band top and 0.12 eV below the conduction-band bottom.", "Counting from the valence-band top, the study from r²SCAN's energies, in the same gap, has (+4/+3) at 0.68 eV; (+3/+2) at 1.31 eV; (+2/+1) at 1.82 eV; (+1/0) at 1.98 eV; (0/−1) at 3.22 eV; (−1/−2) at 3.48 eV; (−2/−3) at 3.93 eV; (−3/−4) at 4.30 eV.", "At a charge of 0, it has 6 H at 1.68 to 1.93 Å, where Mg had 1 H at 1.85 Å, and lies 0.5 Å off the site, and one H atom has moved 0.8 Å towards the defect's site. At a charge of −1, with one unpaired electron and 65% of the atoms' spin on one Ru, it has 6 H at 1.68 to 2.00 Å, where Mg had 1 H at 1.85 Å, and lies 0.5 Å off the site, and one H atom has moved 0.7 Å towards the defect's site. At a charge of −2, with two unpaired electrons and 79% of the atoms' spin on one Ru, it has 4 H at 1.69 to 2.05 Å, where Mg had 1 H at 1.85 Å, and lies 0.6 Å off the site, and one H atom has moved 0.9 Å off its site. At a charge of +2, it has 7 H at 1.65 to 1.85 Å, where Mg had 1 H at 1.85 Å, and lies 0.8 Å off the site, and 2 H atoms have moved 1.7 to 1.9 Å off their sites. At a charge of −3, with one unpaired electron and 75% of the atoms' spin on one Ru, it has 4 H at 1.68 to 2.00 Å, where Mg had 1 H at 1.85 Å, and lies 0.7 Å off the site, and one H atom has moved 1.0 Å off its site.", "Where Ru has a partly filled d or f shell, its levels are less sure, since its structures and spins come from semilocal functionals, and a hybrid too can misplace such a shell. That near the conduction-band bottom, and at so high a charge, (−3/−4) may not lie in the gap at all, given the error of the correction for the cell's size.", "In r²SCAN another spin lay about as low at a charge of −2. The hybrid may not have been run with that spin, so such a charge may be more stable than it seems here.", "In the study in r²SCAN, but for the move of the valence-band top to HSE06's, the last hole at a charge of +4 and +3 is bound hardly more deeply, if at all, than one that traps itself in the perfect crystal, which gains 0.97 eV with its self-interaction avoided. So it may belong or pass to the host, and those charges may not be stable. In such a compound of Ru, HSE06's gap may be too wide as well as too narrow, and the levels' depths err with it."], "on_the_method": {"known_error": "This sort of defect wasn't checked systematically, but donors' levels deeper than 0.1 eV were 0.3 eV from measured ones on average, and anion vacancies' 0.5 eV."}}, "run_times": {"this_property": ["Our DFT code, r²SCAN single point (22 atoms, 75 k-points): 7 s on 4 vCPUs (Intel Xeon).", "Our DFT code, HSE06 single point with band energies (22 atoms, 32 k-points, bands at 1 k-point): 15 s on 16 vCPUs (Intel Xeon).", "Our DFT code, r²SCAN single point with band energies (22 atoms, 108 k-points, bands at 4 k-points): 9 s on 4 vCPUs (Intel Xeon).", "Our DFT code, r²SCAN DFPT Γ-point phonons, permittivity and Born charges with their ground state (22 atoms, 75 k-points, further k-points of its own for the field's response): 27 s on 16 vCPUs (AMD EPYC).", "pydefect, finite-size charge corrections, 49 runs: 2 to 4 s each on 4 vCPUs (AMD EPYC), summing to 2.4 min.", "Its runs, timed or not, include those on the perfect crystal, and the semilocal search for the defect's structures."]}}